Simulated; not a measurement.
{"formula": "PdGaSn", "space_group": "F-43m", "property": "Bader charges", "method": {"name": "r²SCAN, with Bader's analysis of the density", "program": "our DFT code", "known_error": "In our tests on over 100 crystals, our DFT code's and VASP's mean charges of an element differed by 0.01 e in the median, and by about 0.3 e at most, in perchlorates, where our DFT code's match a calculation with all the electrons."}, "notes": ["A Bader charge is not an oxidation state: in a salt it's usually smaller, and in an alloy it also counts how the atoms share the space.", "Our own script averages the atoms' charges, and gives any maximum of the density on a bond between two like atoms of a non-metal or metalloid to those atoms.", "Electrons between the atoms, as in an electride, count as an atom's unless the density has a maximum there.", "The values leave out spin–orbit coupling.", "The remaining notes are on the crystal's structure and ground state.", "r²SCAN puts grey tin, the reference for Sn, about 0.1 eV per atom too far below white tin, the metal (against the real difference in Mehl et al., arXiv:2010.07168). So a metal's formation energy can be about 0.1 eV too high for each Sn atom, as our fit to measured intermetallics also finds, with a wide scatter. That changes its energy above the hull only where elemental Sn is a competing phase."], "structure": {"cell": {"a": 6.207}, "sites": [["Pd", "4a", 0, 0, 0], ["Ga", "4c", 0.25, 0.25, 0.25], ["Sn", "4d", 0.75, 0.75, 0.75]], "relaxed_in": "r²SCAN", "starting_structure": "a calculated one from the Open Quantum Materials Database"}, "values": {"mean_charges_e": {"Pd": -0.89, "Ga": 0.37, "Sn": 0.52}, "mean_basin_volumes_Å3": {"Pd": 20.8, "Ga": 17.2, "Sn": 21.9}}, "ground_state": {"method": "r²SCAN", "program": "our DFT code", "energy_above_hull_meV_per_atom": 48, "magnetic_order": "none"}, "run_times": {"this_property": ["Our DFT code, r²SCAN single point with Bader charges (3 atoms, 15×15×15 k-mesh): 9 s on 4 vCPUs (AMD EPYC)."]}}